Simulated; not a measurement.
{"formula": "NaAlTe2", "space_group": "I4/mcm", "property": "band gap", "method": {"name": "HSE06, without phonons or spin–orbit coupling, but for the values that name the coupling", "program": "dft", "known_error": "In our tests on 150 semiconductors to which it gave 1 to 4 eV, HSE06 missed the measured gap by 0.3 eV on average, and was up to about 1 eV too narrow in ionic ones."}, "notes": ["HSE06's band edges were sought on its k-mesh, at points where the ground state's bands lie at or near their edges, and where its own levels pointed to a narrower gap. So a place that symmetry doesn't fix is usually taken from those bands, and is only rough.", "The change that spin–orbit coupling makes to the gap is from HSE06 made self-consistent with it.", "In our tests on 16 gaps under 4 eV, HSE06 with the coupling was 0.2 eV narrower than measured on average, and it can be 1 eV narrower in an ionic crystal.", "Coordinates of k are in the reciprocal axes of the conventional cell."], "structure": {"cell": {"a": 8.2, "c": 6.823}, "sites": [["Na", "4a", 0, 0, 0.25], ["Al", "4b", 0, 0.5, 0.25], ["Te", "8h", 0.1738, 0.6738, 0]], "relaxed_in": "r²SCAN+rVV10", "starting_structure": "a calculated one from the Materials Project"}, "values": {"band_gap_eV": 2.02, "gap_type": "indirect, but nearly direct", "valence_top_at": "near k = (0.28, 0.28, 0)", "conduction_bottom_at": "zone-boundary point k = (1, 0, 0)", "least_direct_gap_eV": 2.04, "least_direct_gap_at": "zone-boundary point k = (1, 0, 0)", "band_gap_with_spin_orbit_eV": 1.92, "gap_type_with_spin_orbit": "indirect", "least_direct_gap_with_spin_orbit_eV": 2.03}, "ground_state": {"method": "r²SCAN+rVV10", "program": "dft", "energy_above_hull_meV_per_atom": 0, "band_gap_eV": 1.73, "band_gap_with_spin_orbit_eV": 1.65, "magnetic_order": "none"}, "run_times": {"this_property": ["HSE06 single point with band energies, 2 runs (8 atoms): 8 s (3×3×3 k-mesh, bands at 3 k-points) and 17 s (45 k-points, bands at 6 k-points) on 16 vCPUs.", "HSE06+SOC single point with band energies (8 atoms, 3×3×3 k-mesh, bands at 3 k-points): 45 s on 16 vCPUs (AMD EPYC).", "Together these used 19 vCPU-minutes."]}}